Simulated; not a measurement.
{"material": "amorphous Ta₅₅Ba₁₉Ge₁₅Si₁₁ oxide", "family": "optical oxide films and glasses", "design": {"base": "Ta", "second": "Ge", "second_percent": 15, "third": "Ba", "third_percent": 19, "fourth": "Si", "fourth_percent": 11}, "nominal_atomic_percent": {"Ba": 6.16, "Ge": 4.86, "O": 67.59, "Si": 3.57, "Ta": 17.83}, "method": "One cell of this glass, which learned potentials quenched from the melt and DFT then relaxed. One cell's values scatter about the glass's. Springs kept the hot anions from pairing. So fast a quench leaves more disorder than a real glass has, and the composition may really crystallise or unmix. VASP then calculated the cells in r²SCAN+rVV10 at one k-point, without spin. A learned potential proposes how the ions follow a strain or a field, and directions in which it slides are pinned. That can leave one cell's modulus a fifth too high. The moduli are Voigt's averages, an upper bound. Neighbours are counted within 1.32 times the cation's usual distance to its three nearest anions, and their means are over the cations. The mean bond length averages each kind of bond's median. The formation energy is from the elements' crystals and molecules, with no correction. The electrons' responses are plain r²SCAN's. The spectrum is of independent electrons on a finer mesh, with the empty bands raised by HSE06's shift. Tauc's line is fitted where α is 30,000 to 200,000 per cm, and no gap is given where it ends well below the cells' lowest transitions. The index is at 633 nm, from ε∞ in a finite field, with that spectrum's dispersion.", "check_against_measurements": {"summary": "Against measurements on dense films and bulk glasses of oxides and oxynitrides, this method's mean error, and its root-mean-square error in a change, were: density 1% low and 5% (45 cases); Young's modulus 18% low and 21% (29 cases); index 1% high and 3% (34 cases); dielectric constant κ 3% low and 37% (76 cases); Tauc gap 13% low and 23% (31 cases, and 1 with no value). Over amorphous materials of all sorts, they were 1% high and 2% for 50 bond lengths, and 1% high and 13% for 53 coordination numbers. No formation energy or thermal conductivity was compared.", "properties": {"density": {"bar": "met", "least_change_taken_as_resolved": "12%"}, "Young's modulus": {"bar": "missed, with an error in a change of 21% (23% among films), against a bar of 11% and 64% for predicting no change", "least_change_taken_as_resolved": "26%"}, "refractive index": {"bar": "missed, with an error in a change of 4.1% among films, against a bar of 3.5% and 19% for predicting no change", "least_change_taken_as_resolved": "7%"}, "dielectric constant κ": {"bar": "missed, with an error in a change of 37% (45% among films), against a bar of 15% and 90% for predicting no change", "least_change_taken_as_resolved": "57%"}, "Tauc gap": {"bar": "missed, with an error in a change of 23%, against a bar of 9% and 39% for predicting no change", "least_change_taken_as_resolved": "26%"}, "mean bond length": {"bar": "missed, with an error in a change of 2.7% among films, against a bar of 2% and 22% for predicting no change", "least_change_taken_as_resolved": "4%"}, "mean coordination number": {"bar": "missed, with an error in a change of 13% (15% among films), against a bar of 10% and 69% for predicting no change", "least_change_taken_as_resolved": "17%"}}}, "atoms_in_the_cell": {"Ba": 6, "Ge": 5, "O": 67, "Si": 3, "Ta": 18}, "density_g_per_cm3": 6.233, "youngs_modulus_gpa": 58.484, "mean_coordination": 5.812, "mean_bond_length_angstrom": 2.165, "formation_energy_ev_per_atom": -2.898, "static_dielectric_constant": 15.259, "refractive_index": 1.903, "tauc_gap_ev": 5.052, "bulk_modulus_gpa": 43.975, "shear_modulus_gpa": 22.875, "electronic_dielectric_constant": 3.506, "hse06_gap_between_levels_at_gamma_ev": 4.927, "failures": [], "structure_from_the_learned_potential": {"cubic_cell_side_angstrom": 11.511, "positions_angstrom": {"Ba": [[9.293, 2.396, 8.334], [0.623, 7.396, 6.38], [1.527, 6.059, 9.879], [6.425, 6.002, 0.373], [8.324, 2.12, 2.7], [0.865, 9.323, 2.276]], "Ge": [[10.938, 3.187, 11.372], [2.438, 2.608, 11.468], [4.107, 10.076, 6.111], [11.314, 0.578, 0.43], [2.169, 10.153, 8.398]], "O": [[10.213, 3.754, 1.343], [3.278, 10.543, 9.665], [2.186, 2.142, 5.975], [0.326, 2.619, 7.624], [5.497, 8.401, 2.568], [4.63, 1.726, 3.591], [11.179, 4.224, 10.101], [5.786, 1.416, 6.06], [7.664, 1.773, 0.18], [5.564, 0.072, 1.014], [5.724, 3.605, 10.449], [2.969, 3.722, 8.054], [8.871, 8.213, 3.413], [5.339, 4.926, 6.928], [4.03, 3.678, 5.071], [3.322, 6.304, 5.097], [8.984, 0.365, 4.501], [6.572, 2.581, 8.216], [7.766, 5.147, 7.319], [4.309, 8.922, 4.841], [7.624, 0.111, 7.958], [0.084, 3.727, 3.75], [4.741, 5.648, 2.679], [5.688, 6.098, 9.427], [1.367, 0.1, 7.941], [10.552, 6.32, 8.196], [5.903, 3.15, 1.675], [8.651, 7.344, 10.283], [8.184, 7.895, 7.585], [1.302, 4.674, 5.998], [3.805, 1.652, 0.407], [2.48, 10.866, 0.972], [10.823, 11.449, 1.898], [2.465, 4.303, 0.009], [0.929, 5.706, 1.63], [2.66, 6.406, 7.622], [7.557, 9.648, 9.448], [6.598, 4.015, 4.265], [2.776, 7.327, 2.685], [3.463, 11.374, 5.133], [3.122, 3.803, 2.389], [2.743, 9.344, 6.957], [9.901, 11.164, 6.887], [9.555, 9.694, 11.202], [7.303, 8.72, 0.448], [7.374, 10.546, 2.78], [0.275, 8.063, 11.395], [3.747, 6.43, 0.225], [0.835, 2.146, 0.708], [9.114, 5.651, 2.547], [10.909, 6.572, 3.922], [5.966, 6.764, 4.861], [8.521, 6.127, 5.088], [11.447, 1.13, 5.155], [1.111, 8.855, 8.92], [10.558, 10.027, 4.603], [0.455, 10.969, 10.755], [4.678, 9.418, 0.218], [8.061, 4.814, 9.629], [3.88, 1.218, 7.586], [10.064, 9.33, 8.638], [10.257, 1.608, 10.931], [9.961, 3.366, 5.952], [5.348, 10.487, 7.234], [2.075, 1.926, 9.909], [7.843, 9.674, 5.774], [5.399, 0.794, 9.955]], "Si": [[8.272, 8.887, 10.657], [9.257, 6.697, 3.796], [10.357, 11.511, 5.378]], "Ta": [[2.069, 1.929, 8.013], [8.493, 9.88, 7.716], [3.127, 4.972, 6.616], [2.963, 5.645, 1.618], [5.918, 2.035, 11.493], [8.563, 9.975, 4.135], [5.841, 0.831, 7.991], [3.872, 11.098, 11.375], [0.19, 3.028, 5.685], [4.79, 3.568, 3.225], [4.035, 1.65, 5.451], [11.215, 9.33, 10.234], [11.036, 5.018, 2.606], [6.098, 9.732, 1.472], [4.322, 7.312, 3.9], [6.311, 4.551, 8.761], [8.794, 6.406, 8.571], [6.798, 5.319, 5.586]]}}, "structure_relaxed_by_dft": {"cubic_cell_side_angstrom": 11.427, "positions_angstrom": {"Ba": [[9.223, 2.228, 8.583], [0.494, 7.385, 6.349], [1.434, 6.146, 9.773], [6.674, 5.821, 0.444], [8.762, 1.47, 1.963], [1.099, 9.298, 2.353]], "Ge": [[11.091, 3.224, 11.395], [2.69, 2.809, 0.23], [3.892, 10.018, 6.025], [0.405, 0.579, 0.483], [2.046, 10.032, 8.47]], "O": [[10.18, 3.712, 1.394], [3.245, 10.204, 9.75], [2.161, 2.319, 6.047], [0.346, 2.606, 7.757], [5.593, 8.18, 2.64], [4.602, 1.605, 3.505], [11.131, 4.278, 10.107], [5.689, 1.482, 5.981], [7.743, 1.794, 10.967], [5.766, 11.418, 0.628], [5.521, 3.688, 10.372], [2.997, 3.758, 8.138], [8.807, 8.176, 3.295], [5.246, 4.794, 6.834], [3.949, 3.619, 4.818], [3.233, 6.164, 5.017], [8.956, 0.34, 4.386], [6.492, 2.517, 8.269], [7.667, 5.059, 7.244], [4.02, 8.866, 4.724], [7.495, 0.07, 7.874], [0.066, 3.697, 3.869], [4.735, 5.49, 2.687], [5.89, 6.192, 9.287], [1.409, 0.158, 8.077], [10.432, 6.263, 8.205], [6.149, 2.925, 1.554], [8.488, 7.27, 10.244], [8.068, 7.749, 7.466], [1.139, 4.718, 6.11], [4.004, 1.672, 0.507], [2.111, 11.359, 0.718], [10.994, 11.363, 1.846], [2.592, 4.474, 11.227], [1.053, 5.524, 1.657], [2.677, 6.382, 7.532], [7.293, 9.499, 9.276], [6.543, 3.976, 4.165], [2.824, 7.251, 2.581], [3.25, 11.339, 5.053], [3.349, 3.631, 1.941], [2.566, 9.308, 6.946], [9.747, 11.015, 6.837], [9.215, 9.619, 11.174], [6.833, 8.615, 0.272], [7.251, 10.475, 2.712], [0.225, 8.117, 0.077], [4.029, 6.52, 0.222], [1.067, 2.382, 0.912], [9.11, 5.682, 2.411], [10.855, 6.549, 3.9], [5.87, 6.733, 4.939], [8.446, 6.069, 4.965], [11.372, 1.111, 5.245], [0.928, 8.75, 8.901], [10.476, 9.897, 4.593], [0.274, 10.897, 10.48], [4.06, 9.702, 1.011], [7.996, 4.664, 9.539], [3.794, 1.226, 7.47], [9.844, 9.219, 8.618], [10.509, 1.592, 11.069], [9.805, 3.312, 6.15], [5.207, 10.4, 7.077], [2.282, 1.921, 10.08], [7.686, 9.553, 5.676], [5.112, 0.765, 9.796]], "Si": [[7.975, 8.801, 10.538], [9.211, 6.67, 3.694], [10.272, 11.393, 5.356]], "Ta": [[2.095, 1.999, 8.17], [8.325, 9.727, 7.617], [3.018, 4.904, 6.554], [3.121, 5.623, 1.46], [5.977, 2.025, 11.18], [8.467, 9.886, 4.08], [5.751, 0.824, 7.831], [3.806, 11.206, 11.256], [0.102, 3.018, 5.797], [4.955, 3.384, 3.076], [3.897, 1.687, 5.39], [10.932, 9.258, 10.268], [11.02, 4.96, 2.631], [5.921, 9.637, 1.546], [4.279, 7.207, 3.879], [6.177, 4.533, 8.661], [8.66, 6.296, 8.542], [6.759, 5.252, 5.52]]}}, "run_times": ["melt and quench on the learned potential PET-MAD-S 1.6 (with VASP's single points, to correct its pressure), 6 runs (99 to 102 atoms): 7,231 to 9,898 s each on 4 vCPUs (AMD EPYC).", "r²SCAN+rVV10 relaxation in VASP, 6 runs (99 to 102 atoms): 1,099 to 3,183 s each on 16 vCPUs (AMD EPYC).", "r²SCAN response to a field in VASP, 4 runs (99 to 102 atoms): 1,517 to 4,054 s each on 16 vCPUs (AMD EPYC, Intel Xeon).", "r²SCAN+rVV10 force constants in VASP, 4 runs (99 to 102 atoms): 1,159 to 2,604 s each on 16 vCPUs (AMD EPYC, Intel Xeon).", "r²SCAN+rVV10 elastic constants in VASP, 6 runs (99 to 102 atoms): 1,693 to 3,395 s each on 16 vCPUs (AMD EPYC).", "HSE06 levels in VASP, 4 runs (99 to 102 atoms): 218 to 445 s each on 16 vCPUs (AMD EPYC).", "r²SCAN optical spectrum in VASP, 4 runs (99 to 102 atoms): 822 to 1,632 s each on 16 vCPUs (AMD EPYC).", "r²SCAN response to a field in VASP (again, by damped steps, as the Born charges had missed their sum rule) (101 atoms): 2,562 s on 16 vCPUs (AMD EPYC)."]}